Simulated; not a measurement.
{"material": "A free film of monoclinic (P2₁/c) ZrO2 with (-111) faces, 6 layers of cations thick, at its crystal's own lattice, with 2 × (H2O taken up) on each face of the cell, doped with 1 × (1 La for Zr and 1 interstitial H) in the cell", "series": ["A free film of monoclinic (P2₁/c) ZrO2 with (-111) faces, 6 layers of cations thick, at its crystal's own lattice, with both faces ended alike, doped with 1 × (1 La for Zr and 1 interstitial H) in the cell. What changes is the ending.", "A free film of a compound in the phase monoclinic (P2₁/c) with (-111) faces, 6 layers of cations thick, at its crystal's own lattice, with 2 × (H2O taken up) on each face of the cell, doped with 1 × (1 La for the host's cation and 1 interstitial H) in the cell. What changes is the compound.", "A free film of monoclinic (P2₁/c) ZrO2 with (-111) faces, 6 layers of cations thick, at its crystal's own lattice, with 2 × (H2O taken up) on each face of the cell, doped with 1 × (a dopant's neutral group) in the cell. What changes is the dopant.", "A free film of ZrO2, 6 layers of cations thick, with 4 in each, at its crystal's own lattice, with 2 × (H2O taken up) on each face of the cell, doped with 1 × (1 La for Zr and 1 interstitial H) in the cell. What changes is the phase and its face."], "method": "Plane-wave PAW DFT in VASP 6.6.1, with static nuclei and a 600 eV cutoff, on a neutral periodic film of Zr23LaO52H9 with 14 Å of vacuum and a dipole correction. It was cut from the crystal's r²SCAN+rVV10 structure (indexed on a cell of 5.130, 5.234 and 5.291 Å at 90.0°, 99.1° and 90.0°), with a face of 6.760 × 7.328 Å at 63.6°. Energies are on a 1×2 k-mesh that is shifted off Γ. Levels are on a 2×2 one with Γ, which can miss a band's edge, and so are HSE06's energies, as differences from r²SCAN+rVV10's. One-shot HSE06 is HSE06's energy and levels on r²SCAN+rVV10's orbitals, without self-consistency. There is no vibrational energy, substrate or electrode. The cell has 24 cation sites, 4 in each layer, so the dopants aren't dilute. At each depth the learned potential PET-MAD, with an electrostatic term of ours, searched their sites and surroundings, from the undoped film's r²SCAN+rVV10 structure. The dopants stay in the named layers of cations, or for an anion beside them, and anything that only balances their charge may lie about a layer further. The middle is only 2 layers under a face's, so it isn't the bulk. It is both central layers, which dopants may share, so the sign of the vacuum's step there can depend on which the search took. The faces' water and hydroxyls start as in the undoped film. Their protons may move, and their O may be replaced or taken, but they weren't otherwise searched again. A vacancy is the undoped film's site that ends empty, so one at an adsorbed water's or hydroxyl's place means that this has filled the vacancy in the lattice. r²SCAN+rVV10 relaxed the lowest few, with every atom free and steps from PET-MAD, and the other functionals' values are single points on the lowest that keeps the phase, or failing that the lowest. For the solution energy the undoped film takes up 1 cation of hexagonal La2O3 and 0.5 H2O and gives off 1 cation of monoclinic ZrO2, with molecules as free ones at 0 K. By our own mark, a doped film keeps its phase if the bonds of the half of its cations that lie furthest from the dopants are, as vectors, within 0.16 Å of the undoped film's on average.", "known_errors": ["r²SCAN+rVV10's segregation energies, against 4 estimated from annealed surfaces (Y in ZrO2 and Al2O3, Ca in MgO and Mg in Al2O3): 143% off on average (our mark is 50%), and 3 are too large in size; 4 of 4 have the right sign. This missed our marks. Their trends across dopants, and the solution energies, are unchecked.", "The crystals' ionisation energies in HSE06, one-shot or self-consistent, against 9 from photoemission on oxides and GaN: 7% off on average (our mark is 10%), and 3 are too large in size; the changes between them are 71% off (mark 50%), and 24 of 27 go the right way. This missed our marks.", "A search with twice the effort, from another seed, found a lower form, by over 0.05 eV a cell, in 3 of 35 of the dopants' depths that keep their phase. The largest gain was 1.05 eV a cell, or 70% of their mean solution energy.", "With hydrogen on the faces, the levels depend on which of several nearly tied arrangements is lowest. In 33 of our first 94 watered films with several forms, those within 0.1 eV of each other differed by over 0.5 eV in the vacuum's step, and by up to 1.9 eV, or 30% of an ionisation energy.", "In PBEsol, Quantum ESPRESSO's energies for each area differ from VASP's by 1.1% on average, in 82 of our bare films.", "On average over the 319 of our bare ZrO2 films that had both, one-shot HSE06 differs from self-consistent HSE06 by 0.2% in the energy for each area, +0.05 eV (+0.6%) in the ionisation energy and +0.12 eV (+2.4%) in the gap.", "A dopant's own empty level may be further off. One-shot gaps are wider than self-consistent ones by 10% in TiO2, 32% in CeO2, and within 5% of them in our other compounds that had both.", "A doped film often has several nearly tied forms, and which is lowest can change the vacuum's step by 1 eV, or as much as its whole size."], "thickness_at_the_crystal's_density_nm": 1.9, "segregation_energy_eV_per_La": {"about": "The film's energy with the dopants there, over that with them in its middle.", "in the top layer": {"r²SCAN+rVV10": -1.453, "r²SCAN": -1.511, "PBEsol": -1.43, "LDA": -1.393, "one-shot HSE06": -1.647, "methods_agree_on_the_sign": "yes"}, "in the second layer": {"r²SCAN+rVV10": -0.055, "r²SCAN": -0.116, "PBEsol": -0.157, "LDA": -0.174, "one-shot HSE06": -0.217, "methods_agree_on_the_sign": "yes"}}, "about_the_edges": "Against the vacuum beside each face. The film's own edges are its last filled and first empty levels, wherever in the film they lie.", "the_undoped_film's_own_edges_eV": {"r²SCAN+rVV10": {"top": {"ionisation_energy": 6.61, "electron_affinity": 2.41}, "bottom": {"ionisation_energy": 6.61, "electron_affinity": 2.41}, "gap": 4.2}, "one-shot HSE06": {"top": {"ionisation_energy": 7.34, "electron_affinity": 1.97}, "bottom": {"ionisation_energy": 7.34, "electron_affinity": 1.97}, "gap": 5.37}}, "about_the_sites": "Coordinations are Hoppe's effective ones, with their weighted bond lengths, and charges are Bader's.", "with_the_dopants": {"in the top layer": {"search": "PET-MAD relaxed 1044 starts, of which 0 left the phase, and r²SCAN+rVV10 relaxed 3. Of PET-MAD's starts, 3 came from the forms that like dopants or hosts take. The others ended +0.03 and +0.03 eV from this one.", "r²SCAN+rVV10_change_in_the_bonds_far_from_them_A": 0.01, "that_change_in_each_layer_from_the_top_A": [0.32, 0.08, 0.04, 0.02, 0.01, 0.01], "solution_energy_eV_per_La": {"r²SCAN+rVV10": -0.73, "r²SCAN": -0.663, "PBEsol": -0.744, "LDA": -0.973, "one-shot HSE06": -0.679, "methods_agree_on_the_sign": "yes"}, "change_from_the_undoped_film_in_the_top's_vacuum_over_the_bottom's_eV": {"r²SCAN+rVV10": -0.68, "r²SCAN": -0.68, "PBEsol": -0.63, "LDA": -0.61}, "the_film's_own_edges_eV": {"r²SCAN+rVV10": {"top": {"ionisation_energy": 5.93, "electron_affinity": 1.72}, "bottom": {"ionisation_energy": 6.61, "electron_affinity": 2.4}, "gap": 4.21}, "one-shot HSE06": {"top": {"ionisation_energy": 6.66, "electron_affinity": 1.28}, "bottom": {"ionisation_energy": 7.33, "electron_affinity": 1.95}, "gap": 5.38}}, "r²SCAN+rVV10_sites": [{"what": "La", "depth_under_the_top_layer_A": -0.33, "coordination": 6.6, "bond_A": 2.421, "bader_charge_e": 2.16}, {"what": "H", "depth_under_the_top_layer_A": -2.67, "distances_to_those_before_A": [2.79]}]}, "in the second layer": {"search": "PET-MAD relaxed 894 starts, of which 0 left the phase, and r²SCAN+rVV10 relaxed 3. Of PET-MAD's starts, 2 came from the forms that like dopants or hosts take. The others ended +0.00 and +0.00 eV from this one.", "r²SCAN+rVV10_change_in_the_bonds_far_from_them_A": 0.01, "that_change_in_each_layer_from_the_top_A": [0.12, 0.19, 0.05, 0.01, 0.01, 0.01], "solution_energy_eV_per_La": {"r²SCAN+rVV10": 0.668, "r²SCAN": 0.733, "PBEsol": 0.529, "LDA": 0.247, "one-shot HSE06": 0.751, "methods_agree_on_the_sign": "yes"}, "change_from_the_undoped_film_in_the_top's_vacuum_over_the_bottom's_eV": {"r²SCAN+rVV10": -0.24, "r²SCAN": -0.24, "PBEsol": -0.24, "LDA": -0.24}, "the_film's_own_edges_eV": {"r²SCAN+rVV10": {"top": {"ionisation_energy": 6.39, "electron_affinity": 2.16}, "bottom": {"ionisation_energy": 6.63, "electron_affinity": 2.4}, "gap": 4.23}, "one-shot HSE06": {"top": {"ionisation_energy": 7.12, "electron_affinity": 1.72}, "bottom": {"ionisation_energy": 7.36, "electron_affinity": 1.96}, "gap": 5.4}}, "r²SCAN+rVV10_sites": [{"what": "La", "depth_under_the_top_layer_A": 2.97, "coordination": 6.8, "bond_A": 2.357, "bader_charge_e": 2.16}, {"what": "H", "depth_under_the_top_layer_A": 1.71, "distances_to_those_before_A": [3.24]}]}, "in the middle": {"search": "PET-MAD relaxed 576 starts, of which 0 left the phase, and r²SCAN+rVV10 relaxed 3. Of PET-MAD's starts, 4 came from the forms that like dopants or hosts take. The others ended +0.01 and +0.01 eV from this one.", "r²SCAN+rVV10_change_in_the_bonds_far_from_them_A": 0.05, "that_change_in_each_layer_from_the_top_A": [0.02, 0.03, 0.1, 0.27, 0.14, 0.1], "solution_energy_eV_per_La": {"r²SCAN+rVV10": 0.723, "r²SCAN": 0.849, "PBEsol": 0.687, "LDA": 0.421, "one-shot HSE06": 0.968, "methods_agree_on_the_sign": "yes"}, "change_from_the_undoped_film_in_the_top's_vacuum_over_the_bottom's_eV": {"r²SCAN+rVV10": 0.36, "r²SCAN": 0.36, "PBEsol": 0.32, "LDA": 0.33}, "the_film's_own_edges_eV": {"r²SCAN+rVV10": {"top": {"ionisation_energy": 6.66, "electron_affinity": 2.72}, "bottom": {"ionisation_energy": 6.3, "electron_affinity": 2.36}, "gap": 3.95}, "one-shot HSE06": {"top": {"ionisation_energy": 7.4, "electron_affinity": 2.27}, "bottom": {"ionisation_energy": 7.04, "electron_affinity": 1.91}, "gap": 5.13}}, "r²SCAN+rVV10_sites": [{"what": "La", "depth_under_the_top_layer_A": 9.42, "coordination": 6.8, "bond_A": 2.371, "bader_charge_e": 2.15}, {"what": "H", "depth_under_the_top_layer_A": 11.5, "distances_to_those_before_A": [2.88]}]}}, "r²SCAN+rVV10_structure_with_the_dopants_in_the_top_layer": {"cell_A": [[6.76, 0.0, 0.0], [3.255, 6.566, 0.0], [0.0, 0.0, 35.4]], "fractional_positions": {"O": "0.8523 0.2390 0.8017; 0.2519 0.2569 0.7801; 0.4581 0.8801 0.7595; 0.3289 0.5421 0.7458; 0.8693 0.9556 0.7457; 0.8467 0.5593 0.7341; 0.1045 0.1463 0.7205; 0.4890 0.1697 0.7009; 0.0492 0.7038 0.6907; 0.4539 0.7665 0.6869; 0.7753 0.2581 0.6637; 0.1445 0.3647 0.6551; 0.7049 0.8808 0.6492; 0.3860 0.5271 0.6308; 0.1173 0.9076 0.6284; 0.7947 0.5555 0.6097; 0.3542 0.0747 0.6058; 0.7223 0.1801 0.5946; 0.0834 0.6224 0.5736; 0.4479 0.7322 0.5643; 0.0081 0.2537 0.5593; 0.6889 0.9009 0.5437; 0.4138 0.2795 0.5360; 0.0951 0.9261 0.5205; 0.6562 0.4468 0.5151; 0.0175 0.5631 0.5042; 0.3889 0.9863 0.4854; 0.7497 0.1026 0.4744; 0.3119 0.6232 0.4690; 0.9920 0.2710 0.4544; 0.7159 0.6483 0.4451; 0.3980 0.2957 0.4304; 0.9582 0.8171 0.4257; 0.3186 0.9346 0.4154; 0.6921 0.3554 0.3949; 0.0522 0.4724 0.3846; 0.6129 0.9927 0.3797; 0.2962 0.6392 0.3644; 0.0197 0.0172 0.3568; 0.6993 0.6661 0.3407; 0.2582 0.1884 0.3359; 0.6302 0.2912 0.3247; 0.9919 0.7266 0.3061; 0.3546 0.8479 0.2969; 0.9136 0.3692 0.2893; 0.5918 0.0077 0.2704; 0.3212 0.3913 0.2692; 0.0124 0.0258 0.2529; 0.5520 0.5659 0.2489; 0.9391 0.6726 0.2327; 0.2245 0.2141 0.2138; 0.6205 0.1931 0.2048", "H": "0.9896 0.2519 0.8000; 0.8928 0.0973 0.7959; 0.3345 0.3186 0.7923; 0.5503 0.7731 0.7765; 0.3485 0.1064 0.7758; 0.9970 0.5395 0.2207; 0.4667 0.2032 0.2038; 0.7177 0.0493 0.2020; 0.1579 0.1487 0.1983", "La": "0.7117 0.3173 0.7298", "Zr": "0.1983 0.8409 0.7254; 0.1675 0.3956 0.7165; 0.7055 0.8458 0.7098; 0.5129 0.2198 0.6399; 0.0338 0.6666 0.6302; 0.4697 0.7673 0.6275; 0.9888 0.2172 0.6207; 0.8094 0.5915 0.5489; 0.3343 0.0393 0.5424; 0.7694 0.1405 0.5375; 0.2956 0.5882 0.5295; 0.1115 0.9618 0.4600; 0.6375 0.4082 0.4517; 0.0721 0.5099 0.4475; 0.5958 0.9582 0.4406; 0.4155 0.3306 0.3694; 0.9389 0.7783 0.3632; 0.3732 0.8820 0.3585; 0.8997 0.3264 0.3501; 0.7081 0.7042 0.2803; 0.2336 0.1524 0.2720; 0.6783 0.2548 0.2670; 0.2010 0.7025 0.2642"}}, "run_times": ["a crystal's r²SCAN+rVV10 relaxation in VASP, with steps from PET-MAD (12 atoms): 274 s on 16 vCPUs (AMD EPYC).", "a search of the faces with the learned potential PET-MAD, 4 runs (72 to 84 atoms): 107 to 544 s each on 16 vCPUs (AMD EPYC, Intel Xeon).", "a film's r²SCAN+rVV10 relaxation in VASP, with steps from PET-MAD, 11 runs (72 to 85 atoms): 894 to 4,567 s each on 16 vCPUs (AMD EPYC, Intel Xeon).", "a search of the dopants' sites with the learned potential PET-MAD, 16 runs (85 atoms): 233 to 608 s each on 32 vCPUs (AMD EPYC, Intel Xeon).", "a search of the dopants' sites with the learned potential PET-MAD, 3 runs (85 atoms): 84 to 204 s each on 8 vCPUs (AMD EPYC).", "a film's r²SCAN+rVV10 relaxation in VASP, with steps from PET-MAD, 2 runs (85 atoms): 1,527 to 1,842 s each on 32 vCPUs (AMD EPYC, Intel Xeon).", "a film's single points in VASP, in r²SCAN+rVV10, r²SCAN, PBEsol and the LDA, with Bader's charges by critic2, 3 runs (85 atoms): 1,105 to 1,383 s each on 32 vCPUs (AMD EPYC, Intel Xeon).", "a film's one-shot HSE06 single point in VASP, after one in r²SCAN+rVV10, 4 runs (84 to 85 atoms): 1,437 to 2,694 s each on 32 vCPUs (AMD EPYC).", "a film's single points in VASP, in r²SCAN+rVV10, r²SCAN, PBEsol and the LDA, with Bader's charges by critic2 (84 atoms): 2,315 s on 16 vCPUs (Intel Xeon).", "a crystal's single points in VASP, in r²SCAN+rVV10, r²SCAN, PBEsol and the LDA, with Bader's charges by critic2, 2 runs (5 to 12 atoms): 186 to 253 s each on 8 vCPUs (AMD EPYC).", "a crystal's one-shot HSE06 single point in VASP, after one in r²SCAN+rVV10, 3 runs (5 to 12 atoms): 155 to 276 s each on 8 vCPUs (AMD EPYC).", "a crystal's r²SCAN+rVV10 relaxation in VASP, with steps from PET-MAD (5 atoms): 461 s on 8 vCPUs (AMD EPYC).", "a crystal's single points in VASP, in r²SCAN+rVV10, r²SCAN, PBEsol and the LDA, with Bader's charges by critic2 (12 atoms): 179 s on 16 vCPUs (AMD EPYC).", "a molecule's r²SCAN+rVV10 relaxation in VASP, and its single points in the other functionals (3 atoms): 457 s on 16 vCPUs (AMD EPYC)."]}